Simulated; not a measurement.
{"formula": "CsAlBP2O8(OH)", "space_group": "P2_1/c", "property": "electric field gradients and quadrupole couplings", "method": {"name": "r²SCAN", "program": "dft", "known_error": "In our tests on 74 crystals, 83 quadrupole couplings of various elements lay typically 10% from the measured ones, and within 25% four times in five, though small ones can be far off."}, "notes": ["The gradients are for atoms at rest. Vzz is the tensor's principal value of largest size. A coupling is the size of eQVzz/h, for the isotope's tabulated quadrupole moment Q (Stone, IAEA, INDC(NDS)-0833, 2021). A site's number counts its element's sites in the structure's order.", "Our tests had no ²H. Where water or a CH₃, NH₃ or NH₄ group turns, a measured coupling is an average, and can be far smaller.", "The remaining notes are on the crystal's structure and ground state.", "The gap in r²SCAN is typically 20 to 30% too narrow, by our tests."], "caution": "Some of these results are doubtful; see the notes after them.", "structure": {"cell": {"a": 9.284, "b": 8.726, "c": 9.499, "beta": 104.72}, "sites": [["Cs", "4e", 0.1946, 0.382, 0.0569], ["Al", "4e", 0.1969, 0.6537, 0.4288], ["H", "4e", 0.3938, 0.0504, 0.0027], ["B", "4e", 0.343, 0.0336, 0.2021], ["P", "4e", 0.0707, 0.5727, 0.7012], ["P", "4e", 0.411, 0.7275, 0.2193], ["O", "4e", 0.0744, 0.5116, 0.3079], ["O", "4e", 0.0763, 0.654, 0.561], ["O", "4e", 0.0956, 0.6809, 0.831], ["O", "4e", 0.1999, 0.05, 0.2366], ["O", "4e", 0.3101, 0.0242, 0.0405], ["O", "4e", 0.3368, 0.6328, 0.315], ["O", "4e", 0.3345, 0.7173, 0.059], ["O", "4e", 0.4248, 0.1731, 0.2559], ["O", "4e", 0.4281, 0.6016, 0.7697]], "relaxed_in": "r²SCAN", "starting_structure": "a measured one from the Crystallography Open Database"}, "values": {"sites": {"Cs": {"Vzz_1e21_V_per_m2": 6.27, "asymmetry": 0.62, "isotope": "133Cs", "quadrupole_coupling_size_MHz": 0.52, "highest_NQR_line_MHz": 0.107}, "Al": {"Vzz_1e21_V_per_m2": 0.66, "asymmetry": 0.72, "Vzz_axis": "at 19° to its shortest bond (to O)", "isotope": "27Al", "quadrupole_coupling_size_MHz": 2.34, "highest_NQR_line_MHz": 0.649}, "H": {"Vzz_1e21_V_per_m2": 4.4, "asymmetry": 0.07, "isotope": "2H", "quadrupole_coupling_size_MHz": 0.304, "highest_NQR_line_MHz": 0.233}, "B": {"Vzz_1e21_V_per_m2": -0.24, "asymmetry": 0.11, "isotope": "11B", "quadrupole_coupling_size_MHz": 0.237, "highest_NQR_line_MHz": 0.119}, "P1": {"Vzz_1e21_V_per_m2": 3.15, "asymmetry": 0.26}, "P2": {"Vzz_1e21_V_per_m2": -3.32, "asymmetry": 0.35}, "O1": {"Vzz_1e21_V_per_m2": 9.92, "asymmetry": 0.07, "isotope": "17O", "quadrupole_coupling_size_MHz": 6.14, "highest_NQR_line_MHz": 1.84}, "O2": {"Vzz_1e21_V_per_m2": 9.7, "asymmetry": 0.3, "isotope": "17O", "quadrupole_coupling_size_MHz": 6.01, "highest_NQR_line_MHz": 1.77}, "O3": {"Vzz_1e21_V_per_m2": 10.2, "asymmetry": 0.14, "isotope": "17O", "quadrupole_coupling_size_MHz": 6.3, "highest_NQR_line_MHz": 1.88}, "O4": {"Vzz_1e21_V_per_m2": 11.4, "asymmetry": 0.59, "isotope": "17O", "quadrupole_coupling_size_MHz": 7.04, "highest_NQR_line_MHz": 1.99}, "O5": {"Vzz_1e21_V_per_m2": 13.2, "asymmetry": 0.96, "isotope": "17O", "quadrupole_coupling_size_MHz": 8.14, "highest_NQR_line_MHz": 2.17}, "O6": {"Vzz_1e21_V_per_m2": 9.79, "asymmetry": 0.28, "isotope": "17O", "quadrupole_coupling_size_MHz": 6.06, "highest_NQR_line_MHz": 1.79}, "O7": {"Vzz_1e21_V_per_m2": 9.63, "asymmetry": 0.29, "isotope": "17O", "quadrupole_coupling_size_MHz": 5.96, "highest_NQR_line_MHz": 1.76}, "O8": {"Vzz_1e21_V_per_m2": 12.4, "asymmetry": 0.33, "isotope": "17O", "quadrupole_coupling_size_MHz": 7.67, "highest_NQR_line_MHz": 2.25}, "O9": {"Vzz_1e21_V_per_m2": 11.9, "asymmetry": 0.45, "isotope": "17O", "quadrupole_coupling_size_MHz": 7.37, "highest_NQR_line_MHz": 2.13}}}, "ground_state": {"method": "r²SCAN", "program": "dft", "energy_above_hull_meV_per_atom": 0, "magnetic_order": "none"}, "notes_on_the_results": {"notes": ["By Löwdin's projections, Al's p orbital along the axis of Vzz holds 0.40 electrons, and the two across it 0.41 each on average. These counts move charge from anions to cations, so they compare only between sites with like neighbours, and to about 0.03 electron. In our tests an imbalance of under 0.2 electron followed the gradient poorly.", "Where the asymmetry is near 1, Vzz's sign and axis say little."]}, "run_times": {"this_property": ["r²SCAN single point with electric field gradients (60 atoms, 60 k-points): 23 s on 16 vCPUs (AMD EPYC).", "r²SCAN single point (60 atoms, 60 k-points): 33 s on 16 vCPUs (AMD EPYC).", "Together these used 15 vCPU-minutes."]}}